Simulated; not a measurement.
{"formula": "Ca5MgIn4", "space_group": "P4/mmm", "property": "optical response and colour of a metal", "method": {"name": "r²SCAN", "program": "dft", "known_error": "In our tests on 21 metals, its reflectance near 633 nm missed the measured one by 4 percentage points in the median, but by 19 to 28 in copper, TiN and AuAl₂, and in an earlier test by 38 in VN."}, "notes": ["The spectrum is that of independent particles, without local fields or spin–orbit coupling. The free electrons' damping isn't calculated, but taken as 0.1 eV. The transitions between bands are smeared by 0.1 eV, and their lifetimes, which would smooth peaks and dips, are left out.", "A reflectance is a flat surface's at normal incidence, and the colour is that of its mirror reflection in daylight. They and ε are means over polarisations. The film is free-standing and has that mean ε, and the sunlight is AM1.5G. The sphere is far smaller than the wavelength, and a value for a range is a mean over photon energy.", "The lowest plasmon is taken as the first energy at which ε₁ rises through zero with an ε₂ under 2, or under 5 if that zero is sharp. The strongest peak of energy loss can lie far higher. Over 8 eV ε₁ often grazes zero, so the plasmon can be many eV wide, and another zero could have counted. Its energy hasn't been tested against measurement."], "values": {"unscreened_plasma_energy_of_free_electrons_eV": 5.25, "least_unscreened_plasma_energy_over_polarisations_eV": 4.36, "polarisation_of_plasmon_and_onset": "across c", "lowest_plasmon_eV": 10.44, "interband_onset_eV": null, "reflectance_percent": {"450 nm": 57, "550 nm": 58, "633 nm": 60, "650 nm": 61}, "permittivity_at_633_nm": {"ε1": -6.7, "ε2": 12}, "interband_ε2": {"0.5 eV": 52, "0.75 eV": 25, "1 eV": 17, "1.25 eV": 17, "1.5 eV": 16, "2 eV": 12, "3 eV": 7.3, "5 eV": 4.1}, "plasmonic_quality_−ε1/ε2_at_633_nm": 0.57, "colour_CIELAB": {"L*": 81, "a*": 1, "b*": 1, "C*": 2}, "sunlight_absorbed_by_an_opaque_piece_percent": 32, "daylight_through_a_10_nm_film_percent": 35, "width_of_hyperbolic_range_eV": 0.0, "absorption_of_a_small_sphere_in_water_um2_per_um3": {"400 to 700 nm": 26, "700 to 1350 nm": 6.0}, "mean_interband_ε2_from_800_to_2500_nm": 22}, "structure": {"cell": {"a": 3.855, "c": 19.383}, "sites": [["Ca", "1a", 0, 0, 0], ["Ca", "2g", 0, 0, 0.1967], ["Ca", "2g", 0, 0, 0.3935], ["Mg", "1d", 0.5, 0.5, 0.5], ["In", "2h", 0.5, 0.5, 0.0971], ["In", "2h", 0.5, 0.5, 0.298]], "relaxed_in": "r²SCAN", "starting_structure": "a calculated one from the Alexandria database"}, "ground_state": {"method": "r²SCAN", "program": "dft", "energy_above_hull_meV_per_atom": 17, "magnetic_order": "none"}, "notes_on_the_results": {"notes": ["The free electrons' plasma energy is 5.25 eV (5.6 across c and 4.4 along c). The plasmon is given for light polarised across c, where the crystal conducts best. With the transitions between bands, the lowest plasmon lies at 10.44 eV, where that polarisation's ε₁ rises through zero and ε₂, with the free electrons' part, is 0.33.", "For light polarised across c, the ε₂ of the transitions between bands is already over 1 at 0.3 eV, the lowest energy that is looked at, so no onset is given. A clear window, in which it stays under 1 just above the plasmon, is looked for only where the plasmon lies under 5 eV.", "At 633 nm, depending on the polarisation, it reflects 63% across c and 55% along c, a contrast of 7 points by the unrounded values.", "The absorption of a small sphere of it in water has no strong, clear peak between 0.5 and 5 eV, but rises to 117 μm² per μm³ by 5 eV. The sphere's plasmon needs ε₁ near −3.5 and a small ε₂."]}, "run_times": {"this_property": ["r²SCAN single point with independent-particle optics (10 atoms, 256 k-points, 128-point k-mesh for the optics, 164 bands, k·p interpolation between the k-points): 1.9 min on 4 vCPUs (AMD EPYC)."]}}